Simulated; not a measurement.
{"formula": "BaIn2Se4", "space_group": "Fddd", "property": "point defect", "of": {"defect": "interstitial In"}, "method": {"name": "r²SCAN+rVV10 supercell at one k-point, searched from several starting structures in PBEsol, corrected for its size, and set against HSE06's band edges", "program": "VASP 6.6.1, with our DFT code for the band edges and the permittivity, and pydefect 0.10.1 for the correction"}, "notes": ["Charges from +3 to +1 were calculated, in a supercell of 56 atoms whose images lie 13.2 Å apart. There, at one mean-value k-point, away from Γ, VASP relaxed eight defect structures with PBEsol, and then, with r²SCAN+rVV10, the best at each charge that the defect held. A relaxation stops, often at its first step in the second functional, once it is predicted to gain under 4 meV more in the first or 8 meV in the second, and that gain is counted. One that runs out of steps may have up to 50 meV left. The size correction (after Kumagai and Oba) uses a static permittivity of 8.0 to 10.6 by axis.", "The remaining notes are on the crystal's structure and ground state.", "The gap in r²SCAN+rVV10 is typically 20 to 30% too narrow, by our tests."], "caution": "Some of these results are doubtful; see the notes after them.", "structure": {"origin_choice": 2, "cell": {"a": 13.639, "b": 22.529, "c": 22.768}, "sites": [["Ba", "8a", 0.125, 0.125, 0.125], ["Ba", "8b", 0.125, 0.125, 0.625], ["Ba", "16g", 0.125, 0.125, 0.3726], ["In", "32h", 0.0868, 0.3043, 0.2498], ["In", "32h", 0.1245, 0.2613, 0.7507], ["Se", "32h", 0.001, 0.25, 0.3372], ["Se", "32h", 0.0014, 0.2504, 0.6633], ["Se", "32h", 0.0043, 0.0927, 0.2488], ["Se", "32h", 0.0166, 0.0853, 0.7512]], "relaxed_in": "r²SCAN+rVV10", "starting_structure": "a calculated one from the Materials Project"}, "values": {"host_band_gap_eV": 2.67, "stable_charges": [3, 1], "further_charges_may_be_stable": true, "transition_levels": [{"charges": "+3/+1", "above_valence_band_eV": 0.28, "below_conduction_band_eV": 2.39}], "formation_energy_with_fermi_level_at_valence_band_top_eV": {"+3": -1.7, "+2": -1.38, "+1": -1.14}, "formation_energy_with_fermi_level_in_mid_gap_eV": 0.2, "growth_for_these_energies": {"favours_the_defect": "most", "chemical_potentials_from_elements_at_0_K_eV": {"In": -0.06}, "in_equilibrium_with": ["solid Ba₂In₂Se₅ from the Materials Project", "solid InSe from the Materials Project"]}, "opposite_growth": {"chemical_potentials_from_elements_at_0_K_eV": {"In": -1.85}, "in_equilibrium_with": ["elemental Se", "solid BaSe₃ from the Materials Project"], "adds_to_formation_energy_eV": 1.79}, "capture_of_a_carrier": {"charge_before": 3, "captures": "electron", "zero_phonon_line_eV": 2.35, "relaxation_energy_eV": 1.07, "mean_phonon_energy_meV": 14, "huang_rhys_factor": 75.8, "classical_barrier_to_nonradiative_capture_eV": 0.38, "emission_peak_if_radiative_eV": 1.28, "emission_width_at_300_K_eV": 0.56}}, "ground_state": {"method": "r²SCAN+rVV10", "program": "our DFT code", "energy_above_hull_meV_per_atom": 0, "magnetic_order": "none"}, "notes_on_the_results": {"notes": ["Aligned by the mean electrostatic potential, HSE06's valence-band top lies 0.27 eV below r²SCAN+rVV10's, and its conduction-band bottom 0.19 eV above r²SCAN+rVV10's, whose gap is 2.21 eV with the supercell's settings. Unless it is said below, a deep level stays put while those edges move, so its depth changes by that edge's shift.", "The level (+3/+1) takes more than one electron at once, but there the charge +2 lies 0.03 eV higher, so near that a negative U isn't shown.", "At a charge of +3, it has 4 Se at 2.64 Å, and 2 Se atoms have moved 0.8 Å towards it. At a charge of +1, it has 6 Se at 3.04 to 3.62 Å, 2 In at 3.58 Å and 2 Ba at 3.63 Å.", "From its element at 0 K, whatever else that would form, it costs 0.06 eV less.", "At a charge of +3 the defect can capture an electron from the conduction-band bottom, which frees 2.35 eV. The atoms then move, by 9.4 amu^½ Å in mass-weighted distance, and give 1.07 eV to phonons, so the emission peaks at 1.28 eV. Of that relaxation, 0.14 eV is the correction for the cell's size, mostly for the ions' polarisation beyond it. The motion and its forces are only those within the cell. By the forces that set off that motion, the phonons' mean energy is 14 meV, and so the Huang–Rhys factor is 76. That makes the band 0.29 eV wide at half its height in the cold, and 0.56 eV at 300 K. The two states' parabolas cross 0.38 eV up, which is the classical barrier to capture without light. Any error in HSE06's gap passes into these energies. This capture is at the level (+3/+2), 0.32 eV above the valence-band top and 2.35 eV below the conduction-band bottom. That isn't among the levels above, since the state at a charge of +2 misses being stable by 0.03 eV where it comes nearest. In that state, with one unpaired electron and 40% of the atoms' spin on one In, it has 4 Se at 2.78 to 3.04 Å. Stiff modes rule the phonons' mean energy, so the Huang–Rhys factor is a lower bound. In our tests in GaN, this method's emission peaks were 0.15 to 0.9 eV too low.", "No run was made at a negative charge, since the search stops where PBEsol shows no level of the defect's own for more electrons, so such a state isn't ruled out. That near the valence-band top, and at so high a charge, (+3/+1) may not lie in the gap at all, given the error of the correction for the cell's size. No search was made for a distortion that traps its electron on the host's atoms, and one so light is taken to stay free.", "No charge more negative than +1 was calculated. The defect may rearrange again to take more carriers, so which of those are stable isn't known.", "These numbers aren't settled, and are only for information. With the Fermi level at the valence-band top, the formation energy came out at 1.50 eV at a charge of 0. Counted from the valence-band top, the runs put the level (+1/0) at 2.63 eV.", "With the Fermi level less than 1.14 eV above the valence-band top its energy is below zero, so it would form until it had pushed the Fermi level back.", "The size correction reaches 1.9 eV, so the energy at a charge of +3 is less sure. Each charge's spin was chosen at a k-point that splits degenerate levels, and in PBEsol unless another came close there, so a higher one may be the true one. Only its likeliest places were calculated, so a lower one may have been missed. Only the nearest neighbours are listed, so longer bonds may be left out. HSE06 often makes so wide a gap too narrow, by a few tenths of an eV or, in the widest, by over 2 eV, so levels may lie further from one edge or both than is given, and one just inside the true gap may be missed. The edges' error also passes into the formation energies of charged states, and of those with a shallow or localised carrier."], "on_the_method": {"known_error": "This sort of defect wasn't checked systematically, but donors' levels deeper than 0.1 eV were 0.4 eV from measured ones on average, and anion vacancies' 0.6 eV; formation energies were 0.5 eV off for Schottky and Frenkel pairs, nearly all in halides, and a like calculation of neutral oxygen vacancies was 0.8 eV off."}}, "run_times": {"this_property": ["Our DFT code, r²SCAN single point, 2 runs (56 atoms): 13 s (9 k-points) and 30 s (3×3×3 k-mesh) on 16 vCPUs (AMD EPYC).", "Our DFT code, r²SCAN single point with band energies, 3 runs (56 atoms): from 22 s (9 k-points, bands at 4 k-points) to 35 s (3×3×3 k-mesh, bands at 4 k-points) on 16 vCPUs (AMD EPYC), summing to 90 s.", "Our DFT code, HSE06 single point (56 atoms, 3 k-points): 6.6 min on 32 vCPUs (AMD EPYC).", "Our DFT code, r²SCAN DFPT Γ-point phonons, permittivity and Born charges with their ground state (56 atoms, 2×2×2 k-mesh, further k-points of its own for the field's response): 9.4 min on 16 vCPUs (AMD EPYC).", "pydefect, finite-size charge corrections, 13 runs: 2 to 3 s each on 4 vCPUs (AMD EPYC), summing to 29 s.", "Its runs, timed or not, include those on the perfect crystal, and any on an element, but not those behind its hull of competing phases."]}}